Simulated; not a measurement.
{"formula": "RbLiUSe3", "space_group": "Cmcm", "property": "electric field gradients and quadrupole couplings", "method": {"name": "r²SCAN+rVV10", "program": "dft", "known_error": "In our tests on 74 crystals, none a known magnet or with a U, 83 quadrupole couplings lay typically 10% from the measured ones, but small ones can be far off, and in four salts with nearly degenerate d orbitals Fe's Mössbauer splittings were mostly 1.6 to 3 times too large."}, "notes": ["The gradients are for atoms at rest. Vzz is the tensor's principal value of largest size. A coupling is the size of eQVzz/h, for the isotope's tabulated quadrupole moment Q (Stone, IAEA, INDC(NDS)-0833, 2021). A site's number counts its element's sites in the structure's order.", "Spin–orbit coupling is left out, which can move the gradients at and beside U. In our tests it moved some heavy elements' by next to nothing, and Bi's in Bi₂Se₃ by over half.", "The gradients are those of the magnetic state, whose order, uneven filling of the orbitals or slight distortion can give a site a gradient or an asymmetry that the structure's symmetry forbids. Where it makes a site's atoms differ, the largest is given. An NQR line leaves out the hyperfine field of that order, which would split it.", "The remaining notes are on the crystal's structure and ground state.", "A partly filled 5f shell has several states in r²SCAN, and a calculation can end in one that is up to 0.1 eV per atom above the lowest, with another gap and another ranking of the magnetic orders.", "The ground state's moments on uranium are the spins alone, without the orbital moments that spin–orbit coupling brings. The real moments on uranium, and their order, may be quite different, or they may vanish.", "r²SCAN puts the filled 5f levels of uranium too high and the empty ones too low, so the real gap may be much wider than r²SCAN's.", "With spin–orbit coupling a gap in r²SCAN+rVV10 is usually too narrow, so it needn't be nearer the real one than the gap without.", "r²SCAN+rVV10 can choose the wrong magnetic order, or give one to a crystal that really has none."], "caution": "Some of these results are doubtful; see the notes after them.", "structure": {"cell": {"a": 4.266, "b": 14.48, "c": 10.963}, "sites": [["Rb", "4c", 0, 0.2586, 0.25], ["Li", "4c", 0, 0.5383, 0.25], ["U", "4a", 0, 0, 0], ["Se", "4c", 0, 0.9452, 0.25], ["Se", "8f", 0, 0.3753, 0.5511]], "relaxed_in": "r²SCAN+rVV10", "starting_structure": "a calculated one from the Open Quantum Materials Database"}, "values": {"sites": {"Rb": {"Vzz_1e21_V_per_m2": 1.5, "asymmetry": 0.07, "isotope": "87Rb", "quadrupole_coupling_size_MHz": 4.86, "highest_NQR_line_MHz": 2.43}, "Li": {"Vzz_1e21_V_per_m2": 0.045, "asymmetry": 0.96, "Vzz_axis": "along b", "isotope": "7Li", "quadrupole_coupling_size_MHz": 0.043, "highest_NQR_line_MHz": 0.025}, "U": {"Vzz_1e21_V_per_m2": null}, "Se1": {"Vzz_1e21_V_per_m2": -0.4, "asymmetry": 0.01}, "Se2": {"Vzz_1e21_V_per_m2": -1.25, "asymmetry": 0.94}}}, "ground_state": {"method": "r²SCAN+rVV10", "program": "dft", "energy_above_hull_meV_per_atom": 0, "magnetic_order": "antiferromagnetic"}, "notes_on_the_results": {"notes": ["In 10²¹ V/m², Vzz comes out as −9.5 (asymmetry 0.88) at U. That isn't given as a value, since the f shell may be partly filled, and this calculation can't be relied on for which of its orbitals are filled.", "Where the asymmetry is near 1, Vzz's sign and axis say little.", "The remaining notes are on the crystal's structure and ground state.", "In its magnetic order, a distortion shifts atoms by up to 0.01 Å, which is averaged out in the structure that is given.", "The ground state's band edges weren't searched for again with spin–orbit coupling, so its gap with that may be too wide."]}, "run_times": {"this_property": ["r²SCAN+rVV10 single point with electric field gradients, with its SCF unconverged (24 atoms, 144 k-points, spin-polarised): 4.6 min on 16 vCPUs (AMD EPYC).", "r²SCAN+rVV10 single point with electric field gradients (24 atoms, 144 k-points, spin-polarised): 13 min on 32 vCPUs (Intel Xeon).", "Together these used 7.9 vCPU-hours."]}}